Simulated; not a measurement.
{"material": "amorphous SiO₂/largely crystalline HfO₂ with an oxide layer of 75% B and 25% In", "family": "dipole layers between amorphous silica and largely crystalline hafnia", "design": {"dopant": "B", "codopant": "In", "share": 25}, "added_cations_1e14_per_cm2": {"B": 5.44, "In": 1.81}, "method": "Learned potentials made this structure. NEP89 quenched the two films, and PET-MAD relaxed them, and then, with every mass set to 25 u, melted the middle of the stack at 5000 K, held it at 3200 K for 4.5 ps, cooled it to 1400 K in 9 ps and then to 100 K, and relaxed it. r²SCAN at 500 eV (PAW, Γ point, dipole correction) then relaxed it for up to 12 steps, towards 0.12 eV/Å. Atoms tagged 0 stayed where the potentials put them, and those tagged 2 moved as one body. The undoped stacks' and crystalline oxides' values were calculated beforehand in the DFT code, with the same PAW files. A threshold shift is the vacuum step of a blank, which is the same stack with a layer of HfO₂, less this stack's.", "check_against_measurements": "This method missed its check: for six elements, differences between mean shifts were 0.32 V off, where 0.25 was allowed and predicting no change gives 0.44. That supports a large change's direction, and not its size. The other quantities are unchecked. No measured shift was compared for B. No measured shift was compared for In.", "limits": "There is no silicon channel, gate metal or fixed charge, and the layer was put at the interface by hand. The potentials have no explicit long-range electrostatics. PET-MAD's energies favour large dipoles more than r²SCAN's do, so it probably exaggerates differences between layers. The slab's free faces can set its gap. The melt's height is fixed by an assumed volume for each oxide, which the added thickness mostly repeats.", "note": "This is one small glass. Its step scatters from glass to glass by 0.6 to 1.2 V, depending on the layer, so only the mean of many is a prediction. A state's shares are as the DFT code divides it among the atoms, and another division would give other shares.", "zero_of_the_shifts": "The blank only adds HfO₂ to HfO₂, which should shift nothing, yet its vacuum step lies 0.26 ± 0.05 V from that of the stack with no layer, for an unknown cause. So the zero of these shifts is unsure by about that much, and those from the blank were mostly more negative than the measured ones. This layer's mean shift is negative from the blank and positive from the stack with no layer, so the calculation doesn't show which way it moves a threshold.", "threshold_shift_of_all_cells_V": {"mean": -0.153, "standard_error": 0.076, "cells": 126, "mean_from_the_stack_with_no_layer": 0.111}, "r2SCAN": {"vacuum_step_hafnia_less_silica_eV": -1.465, "slab_gap_eV": 3.725, "highest_filled_state_shares": {"O": 0.95, "Si": 0.0, "Hf": 0.03, "B": 0.01, "In": 0.01}, "lowest_empty_state_shares": {"O": 0.46, "Si": 0.01, "Hf": 0.23, "B": 0.01, "In": 0.29}, "threshold_shift_V": -0.06, "largest_force_left_eV_per_angstrom": 0.116, "dopants": {"B": {"effective_coordination_number": 2.97, "oxygen_bond_angstrom": 1.367, "share_of_its_oxygens_on_Si": 0.31, "share_of_its_oxygens_on_Hf": 0.56}, "In": {"effective_coordination_number": 4.33, "oxygen_bond_angstrom": 2.115, "share_of_its_oxygens_on_Si": 0.3, "share_of_its_oxygens_on_Hf": 0.8}}, "Si_O_Si_bridges": 44, "oxygens_on_one_Si": 8, "O_O_bonds": 0}, "structure_from_the_learned_potentials": {"cell_angstrom": [10.5, 10.5, 29.0], "elements": "O Si Si O O O Si O O O O Si O Si Si O Si Si O O O Si Si O O O O O O O O O Si O O O Si Si O O O Si O O O O Si O Si O Si O O O O Si O O Si Si O O Si Si O O Si O Si O O O Hf O O Hf O O Hf O O O Hf Hf Hf O O Hf O O Hf O O Hf O O O Hf O O O O O O Hf Hf O O O O O O O O O O O Hf Hf O O O O O O Hf Hf O O Hf O O Hf Hf Hf O O O O Hf O Hf Hf Hf B O B B O B O O O In B O O B O O O O In O", "tags": "11011110011110101111101110110111100101000000001100000110011111001001000012212211222112212211122211111112211121121222122111212212221122222111122111111111111111111111", "positions_angstrom": [[1.28, 2.51, 9.987], [1.669, 7.977, 9.497], [0.545, 3.571, 8.993], [10.2, 4.54, 14.297], [0.047, 4.726, 10.097], [8.434, 3.83, 12.444], [5.551, 1.944, 11.957], [4.433, 6.752, 5.406], [5.133, 9.379, 5.902], [8.344, 9.588, 10.966], [4.839, 5.456, 9.618], [10.031, 6.179, 10.616], [9.019, 2.373, 14.728], [8.955, 9.348, 7.043], [5.006, 8.865, 11.73], [5.259, 4.156, 5.462], [0.166, 7.285, 13.438], [7.606, 10.124, 12.337], [1.004, 8.562, 12.836], [5.139, 1.729, 10.378], [4.956, 7.277, 11.632], [8.358, 6.497, 8.296], [2.055, 9.501, 12.033], [5.834, 3.491, 12.283], [4.414, 1.433, 12.906], [4.256, 7.725, 7.843], [8.619, 6.441, 9.885], [10.017, 6.405, 12.216], [6.817, 6.023, 8.22], [6.98, 1.132, 12.176], [8.549, 10.18, 13.63], [6.263, 9.23, 12.711], [5.805, 0.496, 9.577], [9.848, 2.943, 8.019], [9.446, 10.3, 8.257], [3.638, 9.358, 12.562], [4.066, 5.213, 5.84], [0.624, 1.683, 11.264], [5.896, 3.523, 7.872], [5.955, 1.586, 5.947], [10.474, 4.151, 5.729], [6.244, 3.152, 6.326], [1.408, 8.662, 8.08], [2.59, 8.597, 5.839], [10.284, 9.016, 6.117], [8.441, 7.936, 7.616], [7.077, 4.363, 11.744], [0.185, 2.586, 12.537], [6.064, 0.06, 6.56], [7.864, 3.404, 6.14], [1.165, 8.214, 6.547], [2.559, 4.74, 5.392], [1.379, 4.453, 7.896], [7.384, 0.838, 9.433], [9.82, 1.074, 10.549], [1.242, 4.994, 6.344], [0.971, 6.608, 6.375], [2.544, 6.627, 9.453], [9.566, 3.302, 13.468], [8.795, 0.145, 9.75], [5.317, 9.634, 10.352], [7.087, 4.152, 10.123], [9.262, 3.897, 6.804], [3.867, 6.323, 8.633], [2.306, 9.038, 10.501], [5.434, 0.229, 8.06], [4.122, 8.143, 6.245], [0.282, 7.494, 10.076], [6.134, 4.733, 8.934], [9.126, 5.378, 7.446], [7.634, 10.082, 6.403], [3.843, 5.244, 7.439], [5.615, 5.89, 15.721], [5.573, 7.688, 21.791], [5.572, 10.411, 21.597], [2.73, 0.471, 16.872], [9.072, 7.688, 21.789], [7.324, 5.202, 23.552], [2.098, 5.746, 19.37], [2.192, 2.27, 17.538], [9.075, 10.411, 21.598], [0.322, 2.761, 23.602], [9.072, 3.909, 23.179], [5.442, 0.284, 19.379], [8.034, 0.629, 15.312], [3.822, 5.202, 23.552], [9.07, 2.437, 21.789], [4.478, 7.89, 18.317], [3.822, 8.01, 23.604], [7.322, 2.76, 23.608], [9.123, 0.584, 18.924], [9.782, 9.088, 19.321], [9.148, 2.543, 18.237], [9.074, 9.158, 23.181], [0.323, 8.01, 23.604], [0.323, 10.452, 23.555], [0.253, 6.641, 19.901], [2.166, 2.554, 19.406], [6.793, 5.888, 12.138], [7.237, 4.881, 15.658], [2.568, 10.182, 15.124], [7.482, 6.533, 19.941], [9.085, 7.618, 16.901], [0.321, 5.202, 23.552], [2.073, 3.908, 23.179], [9.097, 4.07, 19.646], [7.403, 0.853, 19.892], [4.01, 9.92, 18.008], [7.322, 10.451, 23.555], [5.925, 8.847, 19.15], [5.497, 6.054, 17.873], [9.074, 5.162, 21.595], [2.389, 5.598, 17.453], [2.073, 10.411, 21.597], [5.573, 5.162, 21.596], [5.573, 2.437, 21.792], [7.123, 3.816, 19.655], [5.573, 3.908, 23.179], [7.322, 6.573, 22.079], [6.757, 2.071, 15.965], [0.43, 1.146, 19.956], [0.782, 4.03, 19.578], [2.073, 2.436, 21.79], [4.457, 1.451, 16.025], [3.823, 2.761, 23.605], [3.822, 1.322, 22.08], [5.475, 4.892, 19.511], [7.323, 8.01, 23.606], [2.072, 5.162, 21.596], [2.073, 9.158, 23.18], [2.412, 7.928, 18.91], [3.7, 1.212, 20.018], [0.322, 6.572, 22.078], [5.573, 9.158, 23.181], [0.321, 1.322, 22.079], [2.072, 7.688, 21.788], [3.822, 10.452, 23.556], [9.102, 5.231, 18.097], [1.176, 10.244, 17.906], [1.251, 9.393, 19.585], [9.501, 7.659, 14.51], [7.322, 1.322, 22.081], [3.822, 6.573, 22.078], [9.016, 7.17, 18.861], [5.597, 1.772, 16.689], [4.003, 4.778, 15.912], [6.235, 8.598, 15.699], [5.642, 6.497, 12.572], [4.032, 6.487, 19.966], [0.905, 5.091, 14.68], [5.121, 7.988, 16.236], [1.572, 0.535, 11.909], [1.683, 4.413, 15.541], [8.382, 3.597, 16.598], [2.725, 4.914, 16.307], [5.67, 1.744, 18.032], [3.59, 4.032, 19.479], [8.695, 7.664, 15.621], [8.734, 0.106, 17.023], [1.241, 6.335, 14.215], [7.283, 7.751, 15.409], [5.222, 6.412, 13.835], [4.386, 0.098, 14.361], [6.257, 9.928, 15.373]]}, "structure_after_r2SCAN": {"cell_angstrom": [10.5, 10.5, 29.0], "elements": "O Si Si O O O Si O O O O Si O Si Si O Si Si O O O Si Si O O O O O O O O O Si O O O Si Si O O O Si O O O O Si O Si O Si O O O O Si O O Si Si O O Si Si O O Si O Si O O O Hf O O Hf O O Hf O O O Hf Hf Hf O O Hf O O Hf O O Hf O O O Hf O O O O O O Hf Hf O O O O O O O O O O O Hf Hf O O O O O O Hf Hf O O Hf O O Hf Hf Hf O O O O Hf O Hf Hf Hf B O B B O B O O O In B O O B O O O O In O", "tags": "11011110011110101111101110110111100101000000001100000110011111001001000012212211222112212211122211111112211121121222122111212212221122222111122111111111111111111111", "positions_angstrom": [[1.334, 2.502, 9.924], [1.689, 7.987, 9.49], [0.545, 3.571, 8.993], [10.351, 4.61, 14.221], [0.066, 4.721, 10.094], [8.531, 3.914, 12.387], [5.579, 2.048, 11.889], [4.433, 6.752, 5.406], [5.133, 9.379, 5.902], [8.321, 9.648, 10.897], [4.834, 5.442, 9.616], [10.064, 6.187, 10.59], [9.159, 2.469, 14.628], [8.955, 9.348, 7.043], [5.062, 8.941, 11.67], [5.259, 4.156, 5.462], [0.245, 7.336, 13.363], [7.627, 10.191, 12.279], [1.058, 8.615, 12.766], [5.209, 1.896, 10.293], [5.082, 7.366, 11.46], [8.358, 6.497, 8.296], [2.122, 9.542, 11.985], [5.917, 3.564, 12.296], [4.385, 1.504, 12.751], [4.256, 7.725, 7.843], [8.645, 6.444, 9.878], [10.098, 6.411, 12.185], [6.817, 6.023, 8.22], [6.987, 1.195, 12.134], [8.622, 10.255, 13.528], [6.293, 9.297, 12.692], [5.85, 0.623, 9.536], [9.848, 2.943, 8.019], [9.446, 10.3, 8.257], [3.695, 9.375, 12.514], [4.066, 5.213, 5.84], [0.683, 1.706, 11.209], [5.896, 3.523, 7.872], [5.955, 1.586, 5.947], [10.474, 4.151, 5.729], [6.244, 3.152, 6.326], [1.408, 8.662, 8.08], [2.59, 8.597, 5.839], [10.284, 9.016, 6.117], [8.441, 7.936, 7.616], [7.153, 4.418, 11.707], [0.297, 2.669, 12.45], [6.064, 0.06, 6.56], [7.864, 3.404, 6.14], [1.165, 8.214, 6.547], [2.559, 4.74, 5.392], [1.379, 4.453, 7.896], [7.43, 0.959, 9.377], [9.838, 1.121, 10.541], [1.242, 4.994, 6.344], [0.971, 6.608, 6.375], [2.551, 6.629, 9.459], [9.696, 3.4, 13.377], [8.81, 0.212, 9.716], [5.366, 9.798, 10.358], [7.124, 4.16, 10.098], [9.262, 3.897, 6.804], [3.867, 6.323, 8.633], [2.358, 9.062, 10.458], [5.434, 0.229, 8.06], [4.122, 8.143, 6.245], [0.298, 7.513, 10.058], [6.134, 4.733, 8.934], [9.126, 5.378, 7.446], [7.634, 10.082, 6.403], [3.843, 5.244, 7.439], [5.743, 5.999, 15.555], [5.74, 7.858, 21.571], [5.738, 10.581, 21.378], [2.84, 0.646, 16.674], [9.239, 7.857, 21.57], [7.491, 5.371, 23.333], [2.265, 5.91, 19.134], [2.306, 2.436, 17.342], [9.242, 10.581, 21.378], [0.489, 2.931, 23.383], [9.239, 4.078, 22.96], [5.594, 0.46, 19.162], [8.145, 0.761, 15.186], [3.988, 5.372, 23.333], [9.237, 2.607, 21.57], [4.616, 8.066, 18.095], [3.988, 8.18, 23.385], [7.489, 2.93, 23.388], [9.29, 0.731, 18.761], [9.951, 9.248, 19.14], [9.352, 2.694, 18.077], [9.241, 9.328, 22.961], [0.49, 8.18, 23.384], [0.49, 10.622, 23.335], [0.424, 6.817, 19.696], [2.325, 2.724, 19.205], [6.876, 5.953, 12.053], [7.387, 5.035, 15.508], [2.651, 10.335, 14.94], [7.618, 6.694, 19.73], [9.163, 7.827, 16.754], [0.488, 5.372, 23.333], [2.24, 4.078, 22.959], [9.286, 4.244, 19.445], [7.55, 1.027, 19.677], [4.133, 10.1, 17.81], [7.489, 10.62, 23.335], [6.076, 9.022, 18.912], [5.663, 6.243, 17.667], [9.241, 5.331, 21.375], [2.569, 5.733, 17.218], [2.24, 10.58, 21.378], [5.74, 5.332, 21.377], [5.74, 2.607, 21.572], [7.296, 4.009, 19.391], [5.74, 4.078, 22.96], [7.489, 6.743, 21.859], [6.886, 2.228, 15.817], [0.614, 1.306, 19.748], [0.953, 4.206, 19.376], [2.24, 2.606, 21.57], [4.582, 1.615, 15.823], [3.99, 2.931, 23.386], [3.989, 1.491, 21.861], [5.64, 5.061, 19.292], [7.49, 8.18, 23.387], [2.238, 5.332, 21.376], [2.24, 9.328, 22.96], [2.559, 8.082, 18.681], [3.852, 1.379, 19.81], [0.488, 6.742, 21.858], [5.74, 9.328, 22.961], [0.488, 1.492, 21.86], [2.239, 7.858, 21.568], [3.989, 10.622, 23.336], [9.3, 5.414, 17.906], [1.318, 10.379, 17.711], [1.42, 9.542, 19.389], [9.564, 7.733, 14.386], [7.488, 1.492, 21.861], [3.989, 6.743, 21.859], [9.159, 7.345, 18.684], [5.7, 1.961, 16.506], [4.228, 4.767, 15.796], [6.318, 8.731, 15.536], [5.719, 6.583, 12.435], [4.197, 6.672, 19.748], [1.066, 5.159, 14.57], [5.174, 8.128, 16.01], [1.624, 0.565, 11.852], [1.92, 4.458, 15.332], [8.506, 3.73, 16.463], [2.933, 4.965, 16.128], [5.743, 1.966, 17.855], [3.746, 4.214, 19.26], [8.761, 7.794, 15.481], [8.848, 0.252, 16.888], [1.346, 6.434, 14.158], [7.355, 7.869, 15.267], [5.261, 6.535, 13.687], [4.515, 0.19, 14.23], [6.366, 10.072, 15.274]]}, "run_times": ["melt and quench of 2 cells with the learned potential PET-MAD, 64 runs (164 atoms): 2,029 to 5,369 s each on 4 vCPUs (AMD EPYC, Intel Xeon).", "r²SCAN relaxation, 127 runs (164 atoms): 110 to 740 s each on 16 vCPUs (AMD EPYC, Intel Xeon).", "HSE06 single point, 4 runs (164 atoms): 589 to 679 s each on 16 vCPUs (AMD EPYC)."]}